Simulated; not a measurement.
{"formula": "Y2AuSi", "space_group": "P2_1/m", "property": "Bader charges", "method": {"name": "r²SCAN, with Bader's analysis of the density", "program": "our DFT code", "known_error": "In our tests on over 100 crystals, our DFT code's and VASP's mean charges of an element differed by 0.01 e in the median, and by about 0.3 e at most, in perchlorates, where our DFT code's match a calculation with all the electrons."}, "notes": ["A Bader charge is not an oxidation state: in a salt it's usually smaller, and in an alloy it also counts how the atoms share the space.", "Our own script averages the atoms' charges, and gives any maximum of the density on a bond between two like atoms of a non-metal or metalloid to those atoms.", "Electrons between the atoms, as in an electride, count as an atom's unless the density has a maximum there.", "The values leave out spin–orbit coupling."], "structure": {"cell": {"a": 5.807, "b": 4.232, "c": 8.125, "beta": 110.52}, "sites": [["Y", "2e", 0.217, 0.25, 0.4272], ["Y", "2e", 0.2206, 0.25, 0.9307], ["Au", "2e", 0.6602, 0.25, 0.7898], ["Si", "2e", 0.6588, 0.25, 0.2898]], "relaxed_in": "r²SCAN", "starting_structure": "a calculated one from the Alexandria database"}, "values": {"mean_charges_e": {"Y": 1.71, "Au": -1.85, "Si": -1.57}, "mean_basin_volumes_Å3": {"Y": 16.4, "Au": 31.6, "Si": 29.2}}, "ground_state": {"method": "r²SCAN", "program": "our DFT code", "energy_above_hull_meV_per_atom": 43, "magnetic_order": "none"}, "run_times": {"this_property": ["Our DFT code, r²SCAN single point with Bader charges (8 atoms, 490 k-points): 13 s on 16 vCPUs (Intel Xeon)."]}}